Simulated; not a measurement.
{"formula": "Ba2Pd6AgB", "space_group": "R-3m", "property": "optical response and colour of a metal", "method": {"name": "r²SCAN", "program": "dft", "known_error": "In our tests on 21 metals, its reflectance near 633 nm missed the measured one by 4 percentage points in the median, but by 19 to 28 in copper, TiN and AuAl₂, and in an earlier test by 38 in VN."}, "notes": ["The spectrum is that of independent particles, without local fields or spin–orbit coupling. The free electrons' damping isn't calculated, but taken as 0.1 eV. The transitions between bands are smeared by 0.1 eV, and their lifetimes, which would smooth peaks and dips, are left out.", "A reflectance is a flat surface's at normal incidence, and the colour is that of its mirror reflection in daylight. They and ε are means over polarisations. The film is free-standing and has that mean ε, and the sunlight is AM1.5G. The sphere is far smaller than the wavelength, and a value for a range is a mean over photon energy.", "The lowest plasmon is taken as the first energy at which ε₁ rises through zero with an ε₂ under 2, or under 5 if that zero is sharp."], "values": {"unscreened_plasma_energy_of_free_electrons_eV": 2.64, "least_unscreened_plasma_energy_over_polarisations_eV": 2.48, "polarisation_of_plasmon_and_onset": "none, as they are those of the mean ε", "lowest_plasmon_eV": null, "interband_onset_eV": null, "reflectance_percent": {"450 nm": 49, "550 nm": 51, "633 nm": 55, "650 nm": 55}, "permittivity_at_633_nm": {"ε1": 0.08, "ε2": 22}, "interband_ε2": {"0.5 eV": 29, "0.75 eV": 37, "1 eV": 25, "1.25 eV": 21, "1.5 eV": 20, "2 eV": 21, "3 eV": 9.3, "5 eV": 5.3}, "colour_CIELAB": {"L*": 78, "a*": 1, "b*": 3, "C*": 3}, "sunlight_absorbed_by_an_opaque_piece_percent": 47, "daylight_through_a_10_nm_film_percent": 26, "width_of_hyperbolic_range_eV": 0.0, "absorption_of_a_small_sphere_in_water_um2_per_um3": {"400 to 700 nm": 20, "700 to 1350 nm": 5.6}, "mean_interband_ε2_from_800_to_2500_nm": 27}, "structure": {"cell": {"a": 5.92, "c": 19.931}, "sites": [["Ba", "6c", 0, 0, 0.2784], ["Pd", "18h", 0.1582, 0.8418, 0.1122], ["Ag", "3a", 0, 0, 0], ["B", "3b", 0, 0, 0.5]], "relaxed_in": "r²SCAN", "starting_structure": "a calculated one from the Alexandria database"}, "ground_state": {"method": "r²SCAN", "program": "dft", "energy_above_hull_meV_per_atom": 40, "magnetic_order": "none"}, "notes_on_the_results": {"notes": ["The free electrons' plasma energy is 2.64 eV (2.7 across c and 2.5 along c). The mean ε₁ first rises through zero at 0.42 eV, but with an ε₂ of 37 that is too damped to count as a plasmon. The mean ε has no plasmon up to 24 eV.", "Up to 8 eV, the mean ε₂ of the transitions between bands has a local peak of 38 at 0.7 eV. It is already over 1 at 0.3 eV, the lowest energy that is looked at, so no onset is given.", "At 633 nm, by axis, ε is 1.0 + 26i across c and −1.8 + 13i along c. Depending on the polarisation, it reflects 57% across c and 50% along c, a contrast of 8 points by the unrounded values.", "The absorption of a small sphere of it in water has no strong, clear peak between 0.5 and 5 eV, but rises to 76 μm² per μm³ by 5 eV. The sphere's plasmon needs ε₁ near −3.5 and a small ε₂.", "From 0.76 eV to 1.98 eV, ε₁ is negative for one polarisation and positive for another, and that is the widest of several such stretches. But to count as hyperbolic it has to be larger in size than ε₂ in both, and no such range is 0.05 eV wide. Within that stretch it comes nearest at 1.04 eV, where ε is 12 + 23i across c and −14 + 28i along c."]}, "run_times": {"this_property": ["r²SCAN single point with independent-particle optics (10 atoms, 320 k-points, 175 bands, k·p interpolation between the k-points): 2.1 min on 4 vCPUs (AMD EPYC)."]}}